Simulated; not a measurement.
{"formula": "Cs3W2Cl9", "space_group": "P6_3/mmc", "property": "phonon spectrum", "method": {"name": "harmonic phonons by finite displacements in r²SCAN+U+rVV10", "program": "The DFT code for the forces and phonopy 4.13 for the interpolation, with our own scripts for the force constants and sums", "known_error": "In our tests of r²SCAN on magnetic insulators, mostly with a U, the highest optical frequency at Γ, without any longitudinal shift, was typically 1% from the measured one and at worst 35% (17 crystals), and the entropy, which lacks the spins' part, up to 22% too low (4)."}, "notes": ["The force constants are from frozen waves at 6 distinct wavevectors, on a superlattice that is at least 14 Å across.", "Its magnetic state has less symmetry than its space group, as has any distortion that comes with it, which can split modes, and where it makes two kinds of one named point, the softer is listed.", "The LO–TO splitting is from Born charges and ε∞ found by perturbation theory with PBEsol+U, on the crystal as relaxed in PBEsol+U, with a U of 6.2 eV on W, so the longitudinal modes and the highest frequency are less sure than the rest.", "The sums over the modes are given whether or not the crystal survives to each temperature, and leave out anharmonicity, thermal expansion and the spins' part.", "An instability between the calculated wavevectors could be missed, as could a weak one to a uniform strain.", "The Debye temperature is that of a Debye spectrum with the same mean frequency, and can lie far from the usual one, which rests on the sound waves.", "The dispersion's lines are in the reciprocal axes of the conventional cell, and run from Γ up to the wave that doubles the primitive cell. A point with * is interpolated, which is least sure for the lowest branches, and can make a real mode imaginary. At ζ = 0 the longitudinal modes have their shift for that direction. The moments make some equivalent directions unlike. Each line is only one of those, and its indices don't say which.", "The values leave out spin–orbit coupling.", "The remaining notes are on the crystal's structure and ground state.", "The magnetic orders were compared without spin–orbit coupling, which is strong on W, and can change which is lowest.", "r²SCAN+U+rVV10 can choose the wrong magnetic order, or give one to a crystal that really has none."], "caution": "The crystal's structure or ground state is in some doubt; see the notes after the results.", "structure": {"cell": {"a": 7.236, "c": 17.91}, "sites": [["Cs", "2b", 0, 0, 0.25], ["Cs", "4f", "1/3", "2/3", 0.0742], ["W", "4f", "1/3", "2/3", 0.6653], ["Cl", "6h", 0.5043, 0.0086, 0.25], ["Cl", "12k", 0.1733, 0.3466, 0.5906]], "relaxed_in": "r²SCAN+U+rVV10 (U = 3 eV on W)", "starting_structure": "a measured one from the Crystallography Open Database"}, "values": {"has_imaginary_modes": false, "highest_frequency_cm-1": 326, "optical_frequencies_at_gamma_cm-1": [22, 22, 29, 29, 36, 44, 45, 51, 51, 52, 53, 53, 55, 58, 58, 61, 61, 61, 64, 65, 65, 66, 66, 68, 68, 70, 73, 80, 82, 97, 97, 97, 100, 102, 102, 125, 125, 127, 127, 139, 140, 141, 141, 143, 143, 144, 144, 145, 145, 154, 154, 155, 155, 155, 159, 159, 162, 206, 206, 206, 206, 227, 237, 259, 259, 259, 260, 274, 275, 293, 293, 296, 296, 298, 298, 301, 301, 309, 323, 324, 326], "frequencies_at_zone_boundary_cm-1": {"A": [12, 12, 12, 12, 23, 23, 38, 38, 38, 38, 53, 53, 53, 53, 54, 54, 59, 59, 64, 64, 64, 64, 66, 66, 66, 66, 66, 66, 71, 71, 81, 81, 99, 99, 99, 99, 100, 100, 126, 126, 126, 126, 139, 139, 142, 142, 142, 142, 144, 144, 144, 144, 155, 155, 155, 155, 159, 159, 162, 162, 206, 206, 206, 206, 237, 237, 259, 259, 260, 260, 274, 274, 294, 294, 294, 294, 300, 300, 300, 300, 321, 321, 325, 325], "M": [28, 30, 36, 37, 39, 44, 47, 47, 48, 48, 49, 52, 52, 53, 55, 59, 59, 59, 61, 61, 64, 65, 65, 66, 69, 71, 73, 73, 76, 78, 82, 83, 100, 101, 105, 106, 106, 108, 125, 126, 127, 130, 137, 139, 139, 141, 142, 143, 144, 144, 145, 145, 151, 152, 154, 154, 154, 155, 156, 157, 206, 206, 207, 207, 224, 225, 259, 259, 262, 263, 271, 272, 293, 296, 297, 300, 300, 302, 306, 307, 312, 315, 320, 321], "L": [31, 31, 32, 32, 44, 44, 45, 45, 50, 50, 51, 51, 52, 52, 55, 55, 59, 59, 63, 63, 63, 63, 66, 66, 70, 70, 73, 73, 77, 77, 83, 83, 100, 100, 106, 106, 107, 107, 126, 126, 128, 128, 137, 137, 140, 140, 143, 143, 144, 144, 145, 145, 152, 152, 154, 154, 155, 155, 157, 157, 206, 206, 207, 207, 224, 224, 259, 259, 262, 262, 272, 272, 294, 294, 299, 299, 302, 302, 305, 305, 314, 314, 320, 320]}, "dispersion_cm-1": {"(ζ, 0, 0)": {"ζ = 0": [0, 0, 0, 22, 22, 29, 29, 36, 44, 45, 51, 52, 52, 53, 53, 55, 58, 58, 61, 61, 61, 64, 65, 66, 66, 68, 68, 70, 73, 74, 80, 82, 97, 97, 97, 100, 102, 105, 125, 125, 127, 127, 139, 140, 141, 143, 143, 144, 144, 144, 145, 145, 154, 154, 155, 155, 158, 159, 159, 162, 206, 206, 206, 206, 227, 237, 259, 259, 259, 262, 274, 275, 293, 293, 296, 296, 298, 298, 301, 309, 313, 323, 324, 326], "ζ = 1/4*": [17, 19, 30, 32, 34, 35, 36, 42, 48, 49, 50, 52, 52, 54, 54, 55, 57, 58, 59, 61, 63, 64, 64, 67, 68, 68, 71, 73, 77, 79, 79, 79, 98, 101, 101, 102, 103, 107, 125, 125, 127, 128, 139, 140, 141, 142, 143, 143, 143, 144, 144, 145, 153, 153, 154, 154, 156, 157, 158, 159, 206, 206, 207, 207, 225, 230, 259, 259, 261, 263, 273, 273, 293, 296, 296, 298, 301, 301, 301, 307, 314, 318, 321, 324], "ζ = 1/2": [28, 30, 36, 37, 39, 44, 47, 47, 48, 48, 49, 52, 52, 53, 55, 59, 59, 59, 61, 61, 64, 65, 65, 66, 69, 71, 73, 73, 76, 78, 82, 83, 100, 101, 105, 106, 106, 108, 125, 126, 127, 130, 137, 139, 139, 141, 142, 143, 144, 144, 145, 145, 151, 152, 154, 154, 154, 155, 156, 157, 206, 206, 207, 207, 224, 225, 259, 259, 262, 263, 271, 272, 293, 296, 297, 300, 300, 302, 306, 307, 312, 315, 320, 321]}, "(ζ, ζ, 0)": {"ζ = 0": [0, 0, 0, 22, 22, 29, 29, 36, 44, 45, 51, 52, 52, 53, 53, 55, 58, 58, 61, 61, 61, 64, 65, 66, 66, 68, 68, 70, 73, 74, 80, 82, 97, 97, 97, 100, 102, 105, 125, 125, 127, 127, 139, 140, 141, 143, 143, 144, 144, 144, 145, 145, 154, 154, 155, 155, 158, 159, 159, 162, 206, 206, 206, 206, 227, 237, 259, 259, 259, 262, 274, 275, 293, 293, 296, 296, 298, 298, 301, 309, 313, 323, 324, 326], "ζ = 1/3*": [33, 34, 41, 41, 44, 45, 45, 48, 48, 48, 50, 50, 50, 51, 51, 58, 58, 61, 62, 62, 66, 67, 67, 67, 69, 69, 71, 72, 75, 75, 85, 85, 102, 102, 104, 106, 107, 107, 126, 126, 126, 130, 138, 140, 141, 142, 142, 142, 143, 143, 144, 144, 152, 152, 153, 153, 154, 154, 155, 156, 206, 206, 208, 208, 224, 224, 259, 260, 262, 262, 271, 271, 295, 295, 300, 300, 301, 305, 305, 306, 310, 316, 319, 319], "ζ = 1/2": [28, 30, 36, 37, 39, 44, 47, 47, 48, 48, 49, 52, 52, 53, 55, 59, 59, 59, 61, 61, 64, 65, 65, 66, 69, 71, 73, 73, 76, 78, 82, 83, 100, 101, 105, 106, 106, 108, 125, 126, 127, 130, 137, 139, 139, 141, 142, 143, 144, 144, 145, 145, 151, 152, 154, 154, 154, 155, 156, 157, 206, 206, 207, 207, 224, 225, 259, 259, 262, 263, 271, 272, 293, 296, 297, 300, 300, 302, 306, 307, 312, 315, 320, 321]}, "(0, 0, ζ)": {"ζ = 0": [0, 0, 0, 22, 22, 29, 29, 36, 44, 45, 51, 51, 52, 53, 53, 55, 58, 59, 61, 61, 61, 65, 65, 66, 66, 68, 68, 70, 72, 73, 80, 82, 97, 97, 97, 100, 102, 102, 125, 125, 127, 127, 139, 140, 141, 141, 143, 143, 144, 144, 145, 145, 154, 155, 155, 155, 159, 159, 162, 163, 206, 206, 206, 206, 237, 239, 259, 259, 259, 260, 274, 275, 293, 293, 296, 296, 298, 298, 301, 301, 319, 323, 324, 326], "ζ = 1/4*": [6, 6, 12, 18, 18, 32, 32, 32, 42, 42, 52, 52, 53, 53, 53, 55, 59, 59, 62, 62, 62, 65, 65, 66, 66, 67, 67, 70, 71, 73, 80, 82, 97, 98, 98, 100, 101, 101, 125, 125, 126, 127, 139, 139, 142, 142, 143, 143, 144, 144, 145, 145, 155, 155, 155, 155, 159, 159, 162, 163, 206, 206, 206, 206, 237, 238, 259, 259, 259, 260, 274, 275, 294, 294, 295, 295, 299, 299, 301, 301, 320, 322, 325, 326], "ζ = 1/2": [12, 12, 12, 12, 23, 23, 38, 38, 38, 38, 53, 53, 53, 53, 54, 54, 59, 59, 64, 64, 64, 64, 66, 66, 66, 66, 66, 66, 71, 71, 81, 81, 99, 99, 99, 99, 100, 100, 126, 126, 126, 126, 139, 139, 142, 142, 142, 142, 144, 144, 144, 144, 155, 155, 155, 155, 159, 159, 162, 162, 206, 206, 206, 206, 237, 237, 259, 259, 260, 260, 274, 274, 294, 294, 294, 294, 300, 300, 300, 300, 321, 321, 325, 325]}}, "density_of_states": {"bin_width_cm-1": 20, "percent_of_modes": [1, 5, 15, 15, 3, 6, 7, 19, 0, 0, 5, 2, 2, 5, 5, 7, 2]}, "mean_frequency_cm-1": 144, "mean_frequency_by_element_cm-1": {"Cs": 57, "W": 124, "Cl": 178}, "debye_temperature_of_the_mean_frequency_K": 277, "widest_gap_cm-1": 43, "branch_groups": [{"branches": 32, "range_cm-1": [0, 86], "kinetic_energy_percent": {"Cs": 55, "Cl": 23, "W": 22}}, {"branches": 6, "range_cm-1": [97, 108], "kinetic_energy_percent": {"Cl": 97}}, {"branches": 4, "range_cm-1": [125, 130], "kinetic_energy_percent": {"Cl": 78, "W": 21}}, {"branches": 10, "range_cm-1": [137, 145], "kinetic_energy_percent": {"Cl": 92}}, {"branches": 8, "range_cm-1": [151, 163], "kinetic_energy_percent": {"Cl": 91}}, {"branches": 4, "range_cm-1": [206, 208], "kinetic_energy_percent": {"Cl": 94}}, {"branches": 2, "range_cm-1": [224, 239], "kinetic_energy_percent": {"Cl": 80, "W": 20}}, {"branches": 4, "range_cm-1": [259, 263], "kinetic_energy_percent": {"Cl": 90, "W": 10}}, {"branches": 2, "range_cm-1": [271, 275], "kinetic_energy_percent": {"Cl": 93}}, {"branches": 12, "range_cm-1": [293, 326], "kinetic_energy_percent": {"Cl": 85, "W": 15}}], "zero_point_energy_meV_per_atom": 26.8, "vibrational_free_energy_meV_per_atom": {"50 K": 25, "100 K": 19, "200 K": -7, "298 K": -43, "600 K": -199, "1000 K": -465}, "vibrational_entropy_J_per_K_mol_atoms": {"50 K": 7.5, "100 K": 17.2, "200 K": 31.1, "298 K": 40.3, "600 K": 57.3, "1000 K": 69.9}, "isochoric_heat_capacity_J_per_K_mol_atoms": {"50 K": 10.6, "100 K": 17.4, "200 K": 22.3, "298 K": 23.6, "600 K": 24.6, "1000 K": 24.8}, "isochoric_specific_heat_at_298_K_J_per_g_K": 0.305, "mean_on_site_force_constant_N_per_m": {"Cs": 28, "W": 267, "Cl": 81}, "rms_displacement_along_one_axis_at_298_K_Å": {"Cs": 0.156, "W": 0.122, "Cl": 0.148}, "rms_displacement_along_one_axis_at_0_K_Å": {"Cs": 0.05, "W": 0.037, "Cl": 0.061}, "rms_displacement_by_axis_at_298_K_Å": {"Cs": {"c": 0.159, "perpendicular to c": 0.154}, "W": {"c": 0.128, "perpendicular to c": 0.119}, "Cl": {"c": 0.15, "perpendicular to c": 0.147}}}, "ground_state": {"method": "r²SCAN+U+rVV10", "program": "dft", "energy_above_hull_meV_per_atom": 0, "magnetic_order": "antiferromagnetic"}, "notes_on_the_results": {"notes": ["The optical frequencies at Γ are without the shift of the longitudinal modes, which takes none above the highest.", "The zone's boundary is listed only where a wave doubles the cell. The softest mode there has 37% of its kinetic energy on Cs, 34% on W and 30% on Cl, and moves the atoms mostly perpendicular to c.", "The forces are those of its calculated antiferromagnetic order at 0 K.", "The remaining notes are on the crystal's structure and ground state.", "The lowest calculated mixture of competing phases rests on the fitted energy of W, with which that metal's compounds are usually off by 0.1 eV for each of its atoms, and seldom by over 0.3. Alloys and other metal-rich compounds of W are left out in r²SCAN+U+rVV10, and one of them might lower the mixture.", "A U works against bonds between atoms of Mo or W, and favours moments in their place. In this crystal, atoms of Mo or W have moments, and their polyhedra share edges or faces. Not all such neighbours really bond. But if these do, their moments, their couplings and the gap may be false, and a form with shorter bonds may be more stable.", "The ground state's band edges weren't searched for again with spin–orbit coupling, so its gap with that may be too wide.", "The gap in r²SCAN+U+rVV10 may be too narrow, but a U on Mo or W can also open a gap in a crystal that is really a metal."]}, "run_times": {"this_property": ["r²SCAN+U+rVV10 single point, 110 runs (spin-polarised): from 33 s (56 atoms, 12 k-points) to 1.9 min (112 atoms, 6 k-points) on 16 vCPUs (AMD EPYC), summing to 2.3 h.", "PBEsol+U single point, 2 runs (56 atoms, spin-polarised): 15 s (8 k-points) and 33 s (30 k-points) on 16 vCPUs (AMD EPYC).", "PBEsol+U relaxation (56 atoms, 8 k-points, spin-polarised, 6 steps): 31 s on 16 vCPUs (AMD EPYC).", "PBEsol+U single point with band energies, 2 runs (56 atoms, 30 k-points, spin-polarised): 84 s (bands at 30 k-points) and 85 s (bands at 29 k-points) on 16 vCPUs (AMD EPYC).", "PBEsol+U DFPT permittivity and Born charges with their ground state (56 atoms, 6 k-points, further k-points of its own for the field's response, spin-polarised): 88 s on 16 vCPUs (AMD EPYC).", "phonopy, phonon spectrum and thermal properties from given force constants (28 atoms): 4 s on 4 vCPUs (AMD EPYC).", "phonopy, phonon density of states from given force constants (28 atoms): 2 s on 4 vCPUs (AMD EPYC).", "phonopy, phonon dispersion from given force constants (28 atoms): 2 s on 4 vCPUs (AMD EPYC).", "Together these used 38 vCPU-hours."]}}